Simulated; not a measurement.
{"formula": "SrTiO3", "space_group": "Imma", "property": "point defect", "of": {"defect": "Ni on Ti's site"}, "method": {"name": "HSE06 supercell at one k-point, with the atoms held where r²SCAN left them after a search in PBEsol, and corrected for its size", "program": "VASP 6.6.1, with our DFT code for the band gap and the permittivities, and pydefect 0.10.1 for the correction", "known_error": "Twelve levels of V to Ni in five semiconductors, none an oxide or halide, lay 0.2 eV too near the valence band on average and up to 0.75."}, "notes": ["Charges from 0 to −4 were calculated, in a supercell of 60 atoms whose images lie 9.6 Å apart. There, at one mean-value k-point, away from Γ, VASP relaxed 24 defect structures with PBEsol, and then, with r²SCAN, the best at each charge that the defect held. A relaxation stops, often at its first step in the second functional, once it is predicted to gain under 4 meV more in the first or 8 meV in the second, and that gain is counted. One that runs out of steps may have up to 50 meV left. The size correction (after Kumagai and Oba) uses a static permittivity taken as over 200. In our DFT code's perturbation theory with r²SCAN a polar vibration is imaginary, at 91i cm⁻¹, so the crystal has no static permittivity of its own, and that vibration is taken as real and very soft.", "VASP then ran HSE06 on four of the defect's structures and on the perfect cell, with the atoms held. Those are the states that were stable in r²SCAN or might become so, with any other spin that lay lowest in PBEsol but that neither of the two could hold, and the hybrid hasn't tested any other charge. The valence-band top is the perfect cell's highest level, moved by r²SCAN's step from its k-point to the true top, and the gap of 3.4 eV is HSE06's by our DFT code.", "Only the nearest neighbours are listed, so longer bonds may be left out.", "In such a compound of Ti, HSE06's gap may be too wide as well as too narrow, and the levels' depths err with it.", "The remaining notes are on the crystal's structure and ground state.", "The gap in r²SCAN is typically 20 to 30% too narrow, by our tests."], "caution": "Some of these results are doubtful; see the notes after them.", "values": {"host_band_gap_eV": 3.38, "stable_charges": [0, -2], "further_charges_may_be_stable": true, "transition_levels": [{"charges": "0/-2", "above_valence_band_eV": 0.85, "below_conduction_band_eV": 2.53}]}, "structure": {"cell": {"a": 5.522, "b": 7.805, "c": 5.53}, "sites": [["Sr", "4e", 0, 0.25, 0.5003], ["Ti", "4a", 0, 0, 0], ["O", "4e", 0, 0.25, 0.0228], ["O", "8g", 0.25, 0.5115, 0.25]], "relaxed_in": "r²SCAN", "starting_structure": "a calculated one from the Open Quantum Materials Database"}, "ground_state": {"method": "r²SCAN", "program": "our DFT code", "energy_above_hull_meV_per_atom": 0, "magnetic_order": "none"}, "notes_on_the_results": {"notes": ["By its imaginary polar vibration the perfect crystal would distort at 0 K, and these numbers are for the undistorted form.", "As the Fermi level rises through the gap, the defect's charge goes from 0 to −2. (0/−2) lies 0.85 eV above the valence-band top and 2.53 eV below the conduction-band bottom. It takes more than one electron at once, but there the charge −1 lies 0.04 eV higher, so near that a negative U isn't shown. No positive state was found to be stable in the gap.", "Counting from the valence-band top, the study from r²SCAN's energies, in the same gap, has (0/−2) at 1.43 eV.", "At a charge of −2, with two unpaired electrons and 84% of the atoms' spin on one Ni, it has 6 O at 2.03 Å, where Ti had 6 O at 1.96 Å. At a charge of 0, it has 6 O at 1.91 Å, where Ti had 6 O at 1.96 Å.", "In HSE06 some of the charge is in a band at a charge of −4, so that state is left out.", "Where Ni has a partly filled d or f shell, its levels are less sure, since its structures and spins come from semilocal functionals, and a hybrid too can misplace such a shell. No run was made at a positive charge, since the search stops where PBEsol shows no level of the defect's own for more holes, so such a state isn't ruled out.", "The remaining notes are on the crystal's structure and ground state.", "The crystal's relaxation began in space group Pnma with 20 atoms in the primitive cell, and ended within 0.03 Å of the higher symmetry of space group Imma."]}, "run_times": {"this_property": ["Our DFT code, r²SCAN single point, 2 runs (10 atoms): 5 s (4×4×4 k-mesh) and 11 s (300 k-points) on 4 vCPUs (Intel Xeon).", "Our DFT code, HSE06 single point with band energies (10 atoms, 4×4×4 k-mesh, bands at 4 k-points): 26 s on 16 vCPUs (Intel Xeon).", "Our DFT code, r²SCAN single point with band energies (10 atoms, 6×6×6 k-mesh, bands at 4 k-points): 8 s on 4 vCPUs (Intel Xeon).", "Our DFT code, r²SCAN DFPT Γ-point phonons, permittivity and Born charges with their ground state (10 atoms, 5×5×5 k-mesh, further k-points of its own for the field's response): 18 s on 16 vCPUs (AMD EPYC).", "pydefect, finite-size charge corrections, 28 runs: 2 to 4 s each on 4 vCPUs, summing to 66 s.", "Its runs, timed or not, include those on the perfect crystal, and the semilocal search for the defect's structures."]}}